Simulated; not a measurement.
{"formula": "GeI2", "space_group": "P6_3mc", "property": "band gap under pressure", "method": {"name": "r²SCAN+rVV10, from cells of slightly less and more volume with the shape and atoms relaxed, at 0 K", "program": "dft", "known_error": "In our tests of r²SCAN on nine mostly stiff crystals without moments, the gap's dE/d ln V was on average 1.0 eV from the measured one and its dE/dP 7 meV per GPa, though a soft crystal's error per GPa can be many times that."}, "notes": ["Its molecules, chains or layers are only weakly bound to one another, so the modulus, and any slope per GPa, is rough.", "The slopes leave out spin–orbit coupling, which can change them.", "The remaining notes are on the crystal's structure and ground state.", "The gap of a halide in r²SCAN+rVV10 is typically 25 to 35% too narrow, by our tests.", "With spin–orbit coupling a gap in r²SCAN+rVV10 is usually too narrow, so it needn't be nearer the real one than the gap without."], "values": {"gap_slope_with_pressure_meV_per_GPa": -63.0, "gap_slope_with_log_volume_eV": 1.08, "least_direct_gap_slope_with_log_volume_eV": 2.4, "hydrostatic_bulk_modulus_GPa": 17.2}, "structure": {"cell": {"a": 4.22, "c": 13.831}, "sites": [["Ge", "2b", "1/3", "2/3", 0], ["I", "2a", 0, 0, 0.1265], ["I", "2b", "1/3", "2/3", 0.3735]], "relaxed_in": "r²SCAN+rVV10", "starting_structure": "a calculated one from the Materials Cloud three-dimensional crystals database, as copied in the data set Massive Atomic Diversity"}, "ground_state": {"method": "r²SCAN+rVV10", "program": "dft", "energy_above_hull_meV_per_atom": 0, "band_gap_eV": 2.19, "band_gap_with_spin_orbit_eV": 2.05, "magnetic_order": "none"}, "notes_on_the_results": {"notes": ["With 2% less and more volume (steps of 0.02 in ln V), and the shape and atoms relaxed, the pressure changes by +0.37 and −0.31 GPa, which is a bulk modulus of 17.2 GPa. Each 1% of volume changes a by 0.22% and c by 0.57%.", "The r²SCAN+rVV10 gap changes by −22 meV when squeezed and by +21 meV when stretched, so dE/d ln V is 1.08 eV and dE/dP is −63.0 meV per GPa.", "The least direct gap changes by −49 meV when squeezed and by +47 meV when stretched, so its dE/d ln V is 2.40 eV and its dE/dP is −139.8 meV per GPa."]}, "run_times": {"this_property": ["r²SCAN+rVV10 relaxation in a fixed cell, 5 runs (6 atoms, 243 k-points): from 9 s (1 step) to 24 s (4 steps) on 4 vCPUs (AMD EPYC), summing to 80 s.", "r²SCAN+rVV10 single point with band energies, 3 runs (6 atoms): from 10 s (54 k-points, bands at 42 k-points) to 14 s (72 k-points, bands at 42 k-points) on 4 vCPUs (AMD EPYC), summing to 38 s.", "Together these used 7.9 vCPU-minutes."]}}